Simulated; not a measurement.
{"formula": "Na3LaNd2S6", "space_group": "C2/m", "property": "Bader charges", "method": {"name": "r²SCAN+rVV10, with Bader's analysis of the density", "program": "our DFT code", "known_error": "In our tests on ten compounds of lanthanides with 4f in the core, our DFT code's charge on the lanthanide was 0.03 to 0.08 e higher than VASP's, and no other element's differed by more."}, "notes": ["A Bader charge is not an oxidation state: in a salt it's usually smaller, and in an alloy it also counts how the atoms share the space.", "Our own script averages the atoms' charges, and gives any maximum of the density on a bond between two like atoms of a non-metal or metalloid to those atoms.", "The remaining notes are on the crystal's structure and ground state.", "Nd is calculated as trivalent, with its 4f electrons held in the core, so their moment and levels are left out. Its PAW file is pslibrary's, regenerated with an added f projector that was set by agreement with VASP.", "The gap in r²SCAN+rVV10 is usually too narrow, but the 4f levels that are left out, above all Pr's and Tb's, can really lie inside a wide gap, and make the real one narrower still."], "values": {"mean_charges_e": {"Na": 0.87, "La": 1.9, "Nd": 1.95, "S": -1.4}, "mean_basin_volumes_Å3": {"Na": 9.5, "La": 20.9, "Nd": 19.0, "S": 34.3}}, "structure": {"cell": {"a": 7.172, "b": 12.424, "c": 6.997, "beta": 109.98}, "sites": [["Na", "2a", 0, 0, 0], ["Na", "4g", 0, 0.333, 0], ["La", "2d", 0, 0.5, 0.5], ["Nd", "4h", 0, 0.1667, 0.5], ["S", "4i", 0.2422, 0, 0.7387], ["S", "8j", 0.248, 0.3313, 0.7379]], "relaxed_in": "r²SCAN+rVV10", "starting_structure": "a calculated one from the Alexandria database"}, "ground_state": {"method": "r²SCAN+rVV10", "program": "our DFT code", "energy_above_hull_meV_per_atom": 1, "magnetic_order_without_4f_moments": "none"}, "run_times": {"this_property": ["Our DFT code, r²SCAN+rVV10 single point with Bader charges (12 atoms, 135 k-points): 9 s on 16 vCPUs (Intel Xeon)."]}}